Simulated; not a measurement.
{"formula": "LiEu2IrO6", "space_group": "P2_1/c", "property": "magnetic ordering temperature, exchange couplings and magnons", "method": {"name": "r²SCAN+U (U = 5.4 eV on Eu) linear response, with a classical Monte Carlo", "program": "The DFT code and UppASD 6.0.2", "known_error": "Our tests had too few crystals with such spins to give its error."}, "notes": ["The spins are turned slightly, with all the electrons free to relax, and the energy is mapped on E = −Σ J e·e over pairs of unit vectors, so a positive J favours parallel spins.", "The response is on a k-mesh of 432 points, with 212 empty bands and a smearing of 0.1 eV.", "The Curie–Weiss temperature is much rougher than an ordering temperature, and can have the wrong sign where couplings compete.", "An element's sites are numbered as they come in the structure.", "The values leave out spin–orbit coupling.", "The remaining notes are on the crystal's structure and ground state.", "r²SCAN can make the volume of a compound of divalent Eu 5% too small. It also binds trivalent Eu too weakly, by about 0.6 eV for each Eu atom beyond its usual error, in our test against measurement.", "The magnetic orders were compared without spin–orbit coupling, which is strong on Ir, and can change which is lowest.", "r²SCAN can give a metal moments that are too large, or that the real one lacks, and can choose the wrong order."], "caution": "Some of these results are doubtful; see the notes after them.", "values": {"curie_temperature_K": null}, "structure": {"cell": {"a": 5.421, "b": 5.679, "c": 9.337, "beta": 125}, "sites": [["Li", "2a", 0, 0, 0], ["Eu", "4e", 0.2361, 0.0618, 0.748], ["Ir", "2d", 0.5, 0, 0.5], ["O", "4e", 0.1583, 0.1848, 0.4557], ["O", "4e", 0.2704, 0.7095, 0.4518], ["O", "4e", 0.3463, 0.0263, 0.2557]], "relaxed_in": "r²SCAN", "starting_structure": "a measured one from the Crystallography Open Database"}, "ground_state": {"method": "r²SCAN", "program": "dft", "energy_above_hull_meV_per_atom": 0, "magnetic_order": "ferrimagnetic"}, "notes_on_the_results": {"notes": ["None of the figures below is given as a value, since its Eu has the moment of the trivalent ion, whose real orbital moment cancels its spin, so that the real crystal may lack the model's spins on Eu.", "An oxide or a halide without a gap is often a false metal, whose couplings can be far from the real crystal's.", "In this calculation it is a metal. Its spins are Eu 5.01 μB, with what they induce around them. The moments on Ir (0.86 μB), O1 (0.15 μB), O2 (0.16 μB) and O3 (0.17 μB) count as induced, and not as spins.", "The chief couplings in meV, each with the first atom's number of such neighbours: Eu–Eu +0.32 (2 at 3.84 Å), +0.44 (1 at 3.86 Å), +0.13 (1 at 3.92 Å), +0.21 (2 at 4.02 Å), +0.25 (2 at 5.17 Å), +0.20 (2 at 5.42 Å), +0.14 (2 at 5.68 Å). They are chosen by strength, number and nearness, and the strongest left out is Eu–Eu +0.28 (1 at 6.58 Å).", "All of one atom's couplings add up to: Eu +4.86 meV. The model fades them out between 7 and 14 Å, and each sum is of the faded ones, though the chief couplings are given whole. Couplings that aren't listed change these sums markedly.", "In the model this order is stable against every small turn, so no spiral, canting or other order lies lower.", "In a classical Monte Carlo (UppASD) it orders at 17 K, against 19 K in mean field. The Curie–Weiss temperature is +19 K.", "Magnons, by UppASD's linear spin-wave theory without anisotropy: their band is 2.3 meV wide, and the stiffness D of ħω = Dq² is 11 meV Å², the geometric mean of three principal values that run from 7.3 to 15. That is an exchange stiffness A of 0.39 pJ/m. The higher magnons would be broadened by the electrons' spin flips.", "The remaining notes are on the crystal's structure and ground state.", "Its Eu has a moment of about 6 μB, which marks it as trivalent, or nearly so. The real trivalent ion has no moment in its ground state, since its orbital moment, which is left out here, cancels its spin. r²SCAN also puts its one empty majority-spin 4f level at or just above the Fermi level, which closes any real gap or makes it far too narrow.", "r²SCAN puts europium's filled 4f states too high, which often closes a gap, and then makes its magnetic order unreliable. In that functional the crystal's electrons nearly fill whole bands, so the real one may well be a semiconductor."]}, "run_times": {"this_property": ["r²SCAN+U single point (20 atoms, 72 k-points, spin-polarised, light settings): 14 s on 16 vCPUs (AMD EPYC).", "r²SCAN+U single point with exchange couplings (20 atoms, 432 k-points, spin-polarised): 3.1 h on 32 vCPUs (AMD EPYC).", "UppASD, classical Heisenberg Monte Carlo temperature scan with the model's ground state and spin waves (4 spins and 380 couplings per cell, supercells of some thousands of spins): 24 s on 16 vCPUs (AMD EPYC).", "Together these used 99 vCPU-hours."]}}